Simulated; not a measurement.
{"formula": "Tl3AsO4", "space_group": "P6_3", "property": "relaxed structure and formation energy", "method": {"name": "r²SCAN", "program": "our DFT code", "known_error": "On oxides and halides in our tests, it missed measured formation enthalpies by 0.07 eV per atom and volumes by 1% on average. Its competing phases and elements may have used one too. Put on one zero, their energies agreed within 0.13 meV per atom in nine of ten, but about one magnetic run in fifty ended in another state."}, "notes": ["A learned potential took the relaxation's first steps, and DFT finished it. No distortion of lower symmetry was looked for, except any that an order of spins or orbitals brings, so the crystal may be unstable against one.", "The values with spin–orbit coupling rest on a further run, with no atom moved. All the others leave it out. In our tests on six compounds, our DFT code and VASP differed by 0.01 eV per atom on average in the coupling's effect on the formation energy.", "The hull is built from a list of measured and predicted phases of these elements, in the same method. Most of those were relaxed by a learned potential and then loosely by DFT, which in a few left the potential's cell as it was.", "Without spin–orbit coupling, which lowers free atoms of Tl, Pb, Bi and Po, the cohesive energy is too high.", "A label such as O1 counts that element's sites, in the structure's order.", "The formation energy is relative to hcp Tl, black As (not its usual form) and O₂ molecules.", "Our list of phases has no other structure of this formula, so none was compared.", "The gap in r²SCAN is typically 20 to 30% too narrow, by our tests."], "values": {"formation_energy_eV_per_atom": -1.187, "energy_above_hull_meV_per_atom": 0, "cohesive_energy_eV_per_atom": 3.75, "band_gap_eV": 2.88, "gap_is_direct": false, "least_direct_gap_eV": 3.08, "density_g_per_cm3": 7.26, "volume_Å3_per_atom": 21.51, "magnetic_order": "none", "formation_energy_with_spin_orbit_eV_per_atom": -1.129, "band_gap_with_spin_orbit_eV": 2.8, "least_direct_gap_with_spin_orbit_eV": 2.99, "dimensions_of_bonding": 3, "is_polar": true, "nearest_neighbours_Å": {"As–O": 1.69, "Tl–O": 2.52}, "neighbours": {"Tl": "3 O (1 at 2.52, 1 at 2.55 and 1 at 2.57 Å) [TlO₃ trigonal pyramid]", "As": "4 O (3 at 1.69 and 1 at 1.72 Å) [AsO₄ tetrahedron]", "O1": "1 As at 1.72 Å and 3 Tl at 2.57 Å", "O2": "1 As at 1.69 Å and 2 Tl at 2.52 and 2.55 Å"}, "shortest_distances_of_other_pairs_Å": {"Tl–Tl": 3.86}, "lowest_mixture_of_other_formulas": [{"formula": "Tl4As2O7", "space_group": "P-3m1", "share_of_atoms": 0.812, "formation_energy_eV_per_atom": -1.196, "structure_is_from": "OQMD"}, {"formula": "Tl2O", "space_group": "R-3m", "share_of_atoms": 0.188, "formation_energy_eV_per_atom": -0.664, "structure_is_from": "the Materials Project"}], "energy_above_that_mixture_meV_per_atom": -91}, "structure": {"cell": {"a": 8.737, "c": 5.206}, "sites": [["Tl", "6c", 0.089, 0.3623, 0], ["As", "2b", "1/3", "2/3", 0.4849], ["O", "2b", "1/3", "2/3", 0.1552], ["O", "6c", 0.1249, 0.5253, 0.5853]], "relaxed_in": "r²SCAN", "before_relaxation": {"source": "a calculated one from the Materials Project", "space_group": "P6_3", "cell": {"a": 8.677, "c": 5.22}, "sites": [["Tl", "6c", 0.0876, 0.3594, 0], ["As", "2b", "1/3", "2/3", 0.4809], ["O", "2b", "1/3", "2/3", 0.1503], ["O", "6c", 0.1234, 0.5196, 0.5806]]}}, "notes_on_the_results": {"notes": ["Through its 3 O, Tl shares corners with 4 Tl (Tl–O–Tl 111 to 117°) and 3 As. Through its 4 O, As shares corners with 9 Tl.", "The relaxed crystal is itself among the listed phases, one from the Materials Project, and the Materials Project or the COD lists a sample in its space group.", "No moments survive from a start with parallel spins.", "The band gap is indirect, from a point near k = (0.33, 0.07, 0) to Γ. The least direct gap lies at Γ. Here k is in the reciprocal axes of the conventional cell."]}, "run_times": {"relaxation_and_ground_state": ["Our DFT code, r²SCAN single point, 3 runs (16 atoms): from 9 s (36 k-points) to 33 s (45 k-points, spin-polarised) on 4 vCPUs, summing to 63 s.", "Our DFT code, r²SCAN relaxation (16 atoms, 45 k-points, 7 steps): 26 s on 4 vCPUs (Intel Xeon 6975P-C).", "Our DFT code, r²SCAN single point with band energies, 2 runs (16 atoms, 45 k-points): 15 s (bands at 17 k-points) and 32 s (bands at 53 k-points) on 4 vCPUs (Intel Xeon).", "Our DFT code, r²SCAN+SOC single point with band energies (16 atoms, 36 k-points, bands at 11 k-points): 4.5 min on 4 vCPUs (AMD EPYC 7571).", "Together these used 27 vCPU-minutes."]}}